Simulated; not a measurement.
{"formula": "CaIrAsO6", "space_group": "P-31c", "property": "Mössbauer parameters", "of": {"nucleus": "193Ir"}, "method": {"name": "r²SCAN", "program": "dft", "known_error": "These runs use the DFT code's usual PAW data, as the ground state did."}, "notes": ["The hyperfine field rests on the calculated magnetic order, leaves out its orbital and dipolar parts, which can be as large, and isn't given as a value. It has hardly been tested at this nucleus, and may be several times off.", "Spin–orbit coupling is left out, which can move the gradients at and beside Ir. In our tests it moved some heavy elements' by next to nothing, and Bi's in Bi₂Se₃ by over half.", "The gradients are those of the magnetic state, whose order, uneven filling of the orbitals or slight distortion can give a site a gradient or an asymmetry that the structure's symmetry forbids.", "The gradient at Ir depends on how its open d shell is filled, which spin–orbit coupling, left out here, can change. In our tests on four salts of Fe with nearly degenerate d orbitals, the splittings were mostly 1.6 to 3 times too large.", "The remaining notes are on the crystal's structure and ground state.", "With spin–orbit coupling a gap in r²SCAN is usually too narrow, so it needn't be nearer the real one than the gap without.", "The magnetic orders were compared without spin–orbit coupling, which is strong on Ir, and can change which is lowest.", "r²SCAN can choose the wrong magnetic order, or give one to a crystal that really has none."], "caution": "The crystal's structure or ground state is in some doubt; see the notes after the results.", "structure": {"cell": {"a": 5.041, "c": 10.016}, "sites": [["Ca", "2b", 0, 0, 0], ["Ir", "2c", "1/3", "2/3", 0.25], ["As", "2d", "2/3", "1/3", 0.25], ["O", "12i", 0.017, 0.3803, 0.6464]], "relaxed_in": "r²SCAN", "starting_structure": "a calculated one from the Alexandria database"}, "values": {"sites": {"Ir": {"isomer_shift_mm_per_s": -0.02, "quadrupole_splitting_mm_per_s": -3.48, "Vzz_1e21_V_per_m2": -22.6, "asymmetry": 0, "Vzz_axis": "along c", "contact_hyperfine_field_T": null}}}, "ground_state": {"method": "r²SCAN", "program": "dft", "energy_above_hull_meV_per_atom": 50, "magnetic_order": "antiferromagnetic", "kind_of_order_is_decided_in_this_method": false}, "notes_on_the_results": {"notes": ["The parameters are for atoms at rest. Velocities are for the γ ray of 73 keV. The splitting has the sign of eQVzz, for the ground level's tabulated quadrupole moment Q of +751 mb (Stone, IAEA, INDC(NDS)-0833, 2021).", "At Ir the calculation gives a contact hyperfine field of size 68.1 T.", "By Löwdin's projections in the DFT code, Ir's d orbitals hold 6.75 electrons, and dxy + dx²−y² − (dxz + dyz)/2 − dz² is −0.40, with z along the axis of Vzz. These counts move charge from anions to cations, so they compare only between sites with like neighbours, and to about 0.03 electron. A positive imbalance makes Vzz more positive, but uneven p orbitals, which aren't counted, often outweigh it.", "The isomer shift is against Ir metal, from the density at the nucleus by a straight line that is fitted to the measured shifts of 7 sites. So few sites make the known error itself unsure, and five of them are complex ions, which we calculated in salts of our own choice.", "The remaining notes are on the crystal's structure and ground state.", "The magnetic order is undecided, since the lowest states are too close to rank with confidence.", "Without a U, the gap in r²SCAN of a compound with moments on an open d shell can be several times too narrow.", "By the formula's charges, its Ir has four 5d electrons, and in an octahedron spin–orbit coupling usually leaves such an ion with no moment (J = 0). So the real crystal may well have no moments on Ir, and no order of them. In our tests K₂OsBr₆ and Ba₂YIrO₆ kept their moments even with the coupling, though both are really non-magnetic (Warzanowski et al., doi:10.1103/PhysRevB.108.125120, 2023; and Hammerath et al., arXiv:1707.06027, 2017)."]}, "run_times": {"this_property": ["r²SCAN single point with electric field gradients (18 atoms, 256 k-points, spin-polarised): 2.9 min on 4 vCPUs (Intel Xeon).", "r²SCAN single point (18 atoms, 256 k-points, spin-polarised): 29 s on 16 vCPUs (AMD EPYC).", "Together these used 19 vCPU-minutes."]}}